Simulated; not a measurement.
{"formula": "Ce", "space_group": "Fm-3m", "property": "electron–phonon coupling and superconductivity", "method": {"name": "Harmonic phonons and their coupling to the electrons by linear response in PBEsol, with spin–orbit coupling, and then the isotropic Eliashberg equations, with an assumed μ* of 0.13, the conventional value (arXiv:cond-mat/9604124), which we take at the phonons' root mean square energy", "program": "dft", "known_error": "In our tests on 11 heavy superconductors it gave 0.4 to 3.4 times the measured transition temperatures, and typically 0.8 times, but no crystal in those tests has f electrons among its bands."}, "notes": ["The mesh of phonons stands for a supercell 16 Å wide. The electrons' smearing of 0.4 eV, with which the phonons were calculated, can hide a weak charge-density wave. For the sums over the Fermi surface, the phonons and their coupling were interpolated onto a much denser mesh.", "PBEsol treats the f electrons of Ce as ordinary band electrons, which is wrong where they are nearly localised. Their repulsion, which is left out, makes them heavier, and can break pairs or bind them without phonons, so the real heat capacity and transition may be quite different.", "A transition temperature of zero means that none was found down to 0.1 K.", "It's in PBEsol since we don't run r²SCAN's linear response with spin–orbit coupling.", "The remaining notes are on the crystal's structure and ground state.", "r²SCAN leaves the 4f electron of trivalent Ce at the Fermi level, which can make an insulator a metal. A partly filled 4f shell has several states in r²SCAN, and a calculation can end in one that is up to 0.1 eV per atom above the lowest."], "caution": "Some of these results are doubtful; see the notes after them.", "structure": {"cell": {"a": 4.664}, "sites": [["Ce", "4a", 0, 0, 0]], "relaxed_in": "r²SCAN", "starting_structure": "a measured one from the Crystallography Open Database"}, "values": {"electron_phonon_coupling_lambda": 0.28, "most_strongly_coupled_share_of_the_zone_that_gives_half_of_lambda_percent": 38, "superconducting_temperature_K": 0.0, "superconducting_temperature_at_other_mu_star_K": {"0.10": 0, "0.16": 0}, "superconducting_temperature_anisotropic_K": 0.0, "sommerfeld_coefficient_with_phonon_enhancement_mJ_per_K2_per_mol_of_formula_units": 5.9, "states_of_both_spins_at_fermi_level_per_eV_per_atom": 1.95, "plasma_energy_eV": 4.7, "root_mean_square_fermi_speed_1e6_m_per_s": 0.32, "coupling_weighted_logarithmic_mean_phonon_energy_meV": 10, "coupling_weighted_root_mean_square_phonon_energy_meV": 12, "lambda_times_mean_square_phonon_energy_meV2": 36, "phonon_energy_below_which_half_of_lambda_lies_meV": 10, "highest_phonon_energy_meV": 17}, "measured": ["The measured resistivity is 74.4 μΩ cm, at room temperature, on a polycrystal (quoted by Wikipedia).", "A measured resistivity includes scattering by defects, and in a magnet by spins.", "Measured on Ce (alpha, Fm-3m): Sommerfeld coefficient 12.8 mJ/(K²·mol of atoms) (low-temperature heat capacity)."], "ground_state": {"method": "r²SCAN", "program": "dft", "energy_above_hull_meV_per_atom": 0, "magnetic_order": "none"}, "notes_on_the_results": {"notes": ["The values aren't for the structure given, but for the one to which it relaxes again in PBEsol without spin–orbit coupling, where its volume is 5.4% smaller.", "With an eighth of the points on the mesh for the Fermi surface, λ comes out 2% higher. The full mesh's density of states is within 3% of the converged one. The phonons' own mesh wasn't refined. The phonons were calculated directly at none of the wavevectors that would double the primitive cell, so an instability there could be missed.", "The remaining notes are on the crystal's structure and ground state.", "Its volume ends 26% smaller and its cell's a ends 10% shorter than in the measured structure from which it began, which is beyond the usual error."]}, "run_times": {"this_property": ["PBEsol single point (1 atom, 7×7×7 k-mesh): 2 s on 4 vCPUs (AMD EPYC).", "PBEsol relaxation, 2 runs (1 atom, 5 steps): 4 s (15×15×15 k-mesh) and 4 s (21×21×21 k-mesh) on 4 vCPUs (AMD EPYC).", "PBEsol+SOC DFPT electron–phonon coupling with its ground state, Boltzmann resistivity and Eliashberg equations (1 atom, 15×15×15 k-mesh, 5×5×5 q-mesh, 36×36×36 fine k- and q-mesh): 4.7 min on 60 vCPUs (AMD EPYC).", "Together these used 4.7 vCPU-hours."]}}